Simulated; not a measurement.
{"title": "Diffusion of Ti through TaSi₂, by Ta vacancies", "series": ["Guests in TaSi₂, on the Ta site", "Ti in silicides, on a metal's site"], "method": "Plane-wave PAW DFT in our DFT code, in a neutral periodic cell of the ideal crystal, of fixed size, at 0 K, with no zero-point energy or spin–orbit coupling. The learned potential PET-OMat-S 1.0 proposed starting structures, and gives none of the values. r²SCAN relaxed them with quicker settings: a 2×2×2 k-mesh, a smearing of 0.2 eV, coarser grids, larger cores for a host's late metals, and plane waves that fade out around 390 eV. r²SCAN's energies are single points at those structures, on a 5×5×5 mesh (interpolated from a coarser one) with that cutoff at 390 eV and a search for lower electronic and magnetic states, and are extrapolated from a smearing of 0.1 eV to none. PBEsol, RPBE and optB86b-vdW gave single points on the coarse mesh, with spin only where r²SCAN has moments and with those structures stretched to each one's own lattice, and take r²SCAN's correction for the mesh. Tantalum has 13 valence electrons.", "search": "The potential found 14 forms and tried 54 paths between them. r²SCAN then made 15 relaxations, screened the saddles that could matter by single points, and made 6 climbing-image elastic bands, from bent starts. No saddle's vibrations were calculated. The search allows one vacancy, within 5.9 Å of the guest, and at most one host atom on a wrong site, so it leaves out clusters of vacancies. This is diffusion through the perfect lattice, while in a real film grain boundaries are often much faster.", "definitions": "The migration barrier is the highest saddle of the lowest path found on which the guest can travel without end, over the defect's lowest form. The pair has to travel as a whole, so the vacancy must also get round the guest, or leave it and come back. A binding energy is positive where the two attract. The activation energies are the highest saddle over the lone guest on its site, with and without the cost of making the vacancy, and hold at low temperature while few guests are paired. But where a vacancy costs less than the binding energy, most guests on these sites are paired in equilibrium, so the one with equilibrium vacancies counts from the pair, and equals the migration barrier. Clusters aren't allowed for. A guest that prefers another sort of site has to pay that difference too. A removed host atom goes to a reservoir at either of two limits. Each is where the host meets that pure element (body-centred cubic Ta; diamond-cubic Si) or, if that comes first, where the other element's vacancies cost nothing. Each method has its own limits, which are named as in r²SCAN. These are outer bounds, which ignore antisites, the host's other compounds and any that the guest would form. A relaxation volume is by how much the defect would swell the crystal at a fixed shape (which the bulk modulus also assumes), and directions are on the conventional cell's three axes.", "known_errors": "Against measurements, the main method's activation energies with equilibrium vacancies, taken at a pure element's chemical potential or midway between the two and not at these records' narrower limits, were 51% off on average (2.25 eV, and at worst 101% too high, for Mo in MoSi₂) for 10 cases in TiC, ZrC, NbC, NiAl, MoSi₂, TiSi₂, CoSi₂ and TiN, and 9 were too high. That misses our mark for the values. The other functionals erred alike. The cell's size and the search's limits explain a part. The rest, which wasn't tested, is probably that real samples are off stoichiometry, and diffuse by clusters of defects or along boundaries. So diffusion in a real film may be many decades faster. The barrier wasn't checked apart from the other terms. In tests, a final mesh 1.6 times as dense moved 9 barriers by 0.01 eV on average (0.4% of their size, and 0.03 eV at most), and 21 vacancies' formation energies by 0.03 eV on average (1.4% of their size, and 0.13 eV at most). Cells of twice the size moved 14 barriers by 0.09 eV on average (3.0% of their size, and 0.39 eV at most), and 12 vacancies' formation energies by 0.07 eV on average (2.3% of their size, and 0.29 eV at most). VASP in our DFT code's place moved 7 barriers by 0.01 eV on average (0.3% of their size, and 0.02 eV at most), and 4 vacancies' formation energies by 0.01 eV on average (0.3% of their size, and 0.02 eV at most). The search can miss a lower path or form. Of 53 routes that a test searched again, twice as hard and with other potentials, 4 ended with a saddle or a resting form over 0.1 eV lower, and 2 with one that much higher, by up to 23% of the barrier. Binding energies are less sure in proportion. The denser mesh moved 7 of them by 0.03 eV on average (9% of their size, and 0.06 eV at most), and the larger cells moved 10 by 0.04 eV (10%, and 0.14 eV at most).", "doubts": ["Some of these results are doubtful; see the notes after them."], "host": {"name": "TaSi₂", "structure": "CrSi₂ type", "space_group": "P6_222 (180)", "r²SCAN lattice constants, Å": [4.777, 4.777, 6.556], "r²SCAN bulk modulus, GPa": 196, "supercell": "162 sites, at least 13.11 Å from their images", "formation energy, eV per atom": {"r²SCAN": -0.46, "PBEsol": -0.58, "RPBE": -0.44, "optB86b-vdW": -0.45}, "r²SCAN mean Bader charges, e": {"Ta": 0.94, "Si": -0.47}, "r²SCAN chemical potentials, in eV from the pure elements'": {"Ta-rich": {"Ta": 0.0, "Si": -0.69}, "Si-rich": {"Ta": -1.38, "Si": 0.0}}}, "values": {"migration barrier, eV": {"r²SCAN": 5.69, "PBEsol": 5.56, "RPBE": 5.29, "optB86b-vdW": 5.38}, "vacancy's formation energy, eV": {"against pure Ta": {"r²SCAN": 3.39, "PBEsol": 3.29, "RPBE": 2.99, "optB86b-vdW": 3.09}, "Ta-rich": {"r²SCAN": 3.39, "PBEsol": 3.29, "RPBE": 2.99, "optB86b-vdW": 3.09}, "Si-rich": {"r²SCAN": 2.01, "PBEsol": 1.54, "RPBE": 1.66, "optB86b-vdW": 1.73}}, "activation energy with equilibrium vacancies, eV": {"Ta-rich": {"r²SCAN": 9.07, "PBEsol": 8.84, "RPBE": 8.28, "optB86b-vdW": 8.46}, "Si-rich": {"r²SCAN": 7.7, "PBEsol": 7.1, "RPBE": 6.94, "optB86b-vdW": 7.1}}, "binding energy of the lowest pair, eV": {"r²SCAN": 0.01, "PBEsol": 0.01, "RPBE": 0.01, "optB86b-vdW": 0.01}, "activation energy at a fixed concentration of vacancies, eV": {"r²SCAN": 5.68, "PBEsol": 5.56, "RPBE": 5.28, "optB86b-vdW": 5.37}, "r²SCAN binding energy of a pair 4.78 Å apart, eV": -0.01, "the path's highest hop that moves the guest": {"in which": "the guest moves 3.31 Å", "its top over the lowest pair, eV": {"r²SCAN": 4.59, "PBEsol": 4.57, "RPBE": 4.29, "optB86b-vdW": 4.41}}, "directions": "That barrier is for travel along [0 0 1] or any equivalent. A vacancy that goes further than 5.9 Å from the guest wasn't tried, and might open more directions at that barrier.", "migration barrier in all three dimensions (an upper bound), eV": {"r²SCAN": 5.73, "PBEsol": 5.6, "RPBE": 5.33, "optB86b-vdW": 5.42}, "agreement": "r²SCAN, PBEsol, RPBE and optB86b-vdW put the migration barrier from 5.29 to 5.69 eV, a spread of 7% of r²SCAN's value."}, "rates": {"about": "Each is log₁₀ of a rate in s⁻¹, as ν exp(−E/kT) with that functional's energy. ν is 3.7 THz, the frequency in a sine-shaped well of the limiting hop's r²SCAN height, length and mass. That leaves out the entropy and the number of equivalent hops, which can add two or more decades, and an error of 0.1 eV is 0.75 decades at 400 °C.", "one pair's passages over the highest saddle": {"100 °C": {"r²SCAN": -64.3, "PBEsol": -62.6, "RPBE": -58.9, "optB86b-vdW": -60.1}, "400 °C": {"r²SCAN": -30.1, "PBEsol": -29.1, "RPBE": -27.1, "optB86b-vdW": -27.7}, "800 °C": {"r²SCAN": -14.2, "PBEsol": -13.6, "RPBE": -12.3, "optB86b-vdW": -12.7}}}, "the lowest form, in r²SCAN": {"form": "The guest is on a site of Ta, 0.03 Å from its centre. Empty site: Ta (4.6 Å from the guest).", "guest's nearest atoms' distances, Å": {"Si": [2.57, 2.58, 2.58, 2.61, 2.7, 2.7, 2.71, 2.8, 2.81, 2.84], "Ta": [3.22, 3.22, 3.23, 3.26]}, "guest's Bader charge, e": 1.28, "guest's Bader volume, Å³": 9.7, "guest's moment, μB": 0.0, "relaxation volume, Å³": -5.4, "atoms around the guest (x y z from it, Å)": "Si 1.22 -0.67 -2.16; Si 1.23 0.63 2.17; Si -1.21 -0.66 2.18; Si -1.28 0.66 -2.18; Si -2.36 -1.31 0.02; Si 2.38 1.27 0.01; Si 2.37 -1.31 0.00; Si 0.01 2.80 0.00; Si -2.44 1.40 -0.08; Si 0.02 -2.84 0.01; Ta -1.17 2.04 2.20; Ta 1.22 2.05 -2.17; Ta -1.18 -2.08 -2.18; Ta 1.20 -2.09 2.20"}, "the highest saddle, in r²SCAN": {"on a hop in which": "an atom of Ta moves 3.31 Å", "that atom's nearest atoms' distances, Å": {"Si": [2.43, 2.43, 2.44, 2.45, 2.9, 2.91, 3.12, 3.12]}, "guest's nearest atoms' distances, Å": {"Si": [2.56, 2.58, 2.58, 2.58, 2.61, 2.7, 2.71, 2.72, 2.73, 2.8], "Ta": [3.24, 3.25, 3.28]}, "guest's Bader charge, e": 1.25, "guest's Bader volume, Å³": 9.7, "guest's moment, μB": 0.0, "relaxation volume, Å³": 2.7, "atoms around the guest (x y z from it, Å)": "Si -1.22 -0.59 2.18; Si -1.15 0.64 -2.22; Si -2.37 1.00 -0.13; Si 1.25 -0.64 -2.17; Si 1.24 0.66 2.20; Si 2.37 -1.29 0.02; Si 2.38 1.30 0.02; Si 0.19 2.71 -0.05; Si -2.35 -1.40 0.01; Si 0.02 -2.80 0.01; Ta -1.17 -2.07 -2.19; Ta 1.21 -2.06 2.21; Ta 1.23 2.07 -2.22"}, "path": {"about": "Energies here are r²SCAN's with the quicker settings, over form A, which is the lowest with the final ones. These hops can be repeated without end, and each round advances the guest by 2.19 Å along [0 0 1] on average.", "forms": {"A": {"energy, eV": 0.0, "form": "The guest is on a site of Ta, 0.03 Å from its centre. Empty site: Ta (4.6 Å from the guest)."}, "B": {"energy, eV": 0.02, "form": "The guest is on a site of Ta, 0.02 Å from its centre. Empty site: Ta (4.8 Å from the guest)."}, "C": {"energy, eV": 0.01, "form": "The guest is on a site of Ta, 0.01 Å from its centre. Empty site: Ta (4.8 Å from the guest)."}, "D": {"energy, eV": 0.12, "form": "The guest is on a site of Ta, 0.04 Å from its centre. Empty site: Ta (3.3 Å from the guest)."}}, "hops": [{"from": "A", "to": "B", "in which": "an atom of Ta moves 3.29 Å", "top, eV": 5.72}, {"from": "B", "to": "A", "in which": "an atom of Ta moves 3.29 Å", "top, eV": 5.72}, {"from": "A", "to": "C", "in which": "an atom of Ta moves 3.3 Å", "top, eV": 5.69}, {"from": "C", "to": "D", "in which": "an atom of Ta moves 3.31 Å", "top, eV": 5.71}, {"from": "D", "to": "D", "in which": "the guest moves 3.31 Å", "top, eV": 4.6}, {"from": "D", "to": "C", "in which": "an atom of Ta moves 3.31 Å", "top, eV": 5.71}, {"from": "C", "to": "A", "in which": "an atom of Ta moves 3.3 Å", "top, eV": 5.69}]}, "notes_on_the_results": {"doubts": ["A host atom's hop limits the path, and atoms can take wrong sites well under its top. Cycles with two host atoms on wrong sites weren't tried, so the barrier is an upper bound."]}, "run_times": ["r²SCAN relaxation of the perfect supercell, in our DFT code (162 atoms): 145 s on 16 vCPUs (AMD EPYC).", "r²SCAN single points at the full cutoff, on the fine mesh with a search for lower electronic states, and on the coarse mesh, in our DFT code, 10 runs (161 to 162 atoms): 440 to 966 s each on 32 vCPUs (AMD EPYC, Intel Xeon).", "single points in PBEsol, RPBE, optB86b-vdW, in our DFT code, 4 runs (161 to 162 atoms): 196 to 1,648 s each on 8 vCPUs (AMD EPYC, Intel Xeon).", "relaxations of a reference crystal or molecule in each functional, in our DFT code, 8 runs (1 to 9 atoms): 5 to 43 s each on 8 vCPUs (AMD EPYC).", "a search for forms and paths with the learned potential PET-OMat-S 1.0, which only proposes structures (161 atoms): 1,109 s on 8 vCPUs (Intel Xeon).", "a stretch of the search for the lowest path, which is many r²SCAN relaxations and elastic bands, in our DFT code, 2 runs (161 atoms): 2,331 to 3,460 s each on 16 vCPUs (AMD EPYC).", "a search for single sites' forms with the learned potential PET-OMat-S 1.0, which only proposes structures, 2 runs (161 to 162 atoms): 85 to 294 s each on 4 vCPUs (AMD EPYC, Intel Xeon).", "r²SCAN relaxations of one site, in our DFT code, 2 runs (161 to 162 atoms): 455 to 478 s each on 8 vCPUs (AMD EPYC)."]}